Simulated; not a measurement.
{"formula": "Ti2Rh5Ga", "space_group": "Pbam", "property": "orbital make-up of the electronic states", "method": {"name": "r²SCAN, with Löwdin's projections of the states", "program": "our DFT code", "known_error": "In our tests on 61 crystals, our DFT code and VASP agreed within 0.05 eV on a centre and 1 point on a share nine times in ten, but another choice of orbitals often changes a share by 10 to 60% of itself, and typically moves a centre by 0.1 eV, or by 0.3 for an early metal's d and 0.7 for a metal's p."}, "notes": ["Our DFT code projects the states on free atoms' orbitals, made orthogonal by Löwdin's method, and our own script averages over energy, so counts and shares are approximate.", "A shell's centre is the mean energy of the middle 80% of its filled states, over all its element's atoms, and its marks are the means around their 10% and 90% points. Its count includes its share of the bonds, so a formally empty shell has one too.", "Energies are from the Fermi level, and states are counted down to −12 eV, or −17 for Ti 3d, Ga 4s and Ga 4p. A shell may have gaps between its marks, so its centre is a mean and needn't be a level. Weight in a distant band can pull a mark far out, and the centre too.", "Densities of states are of both spins, and are converged to about 5%, except beside narrow peaks and in dips. Those at the Fermi level are averaged over about 0.1 eV, so beside a steep edge they take in its tail.", "The rest of the states lies in shells that aren't named, such as most elements' outer s, or in no orbital, as between the atoms. Most metals' empty p shells aren't projected on, so their neighbours' counts and shares take in part of that weight."], "structure": {"cell": {"a": 5.352, "b": 10.573, "c": 3.946}, "sites": [["Ti", "4g", 0.1857, 0.1384, 0], ["Rh", "2b", 0, 0, 0.5], ["Rh", "4g", 0.197, 0.3876, 0], ["Rh", "4h", 0.0636, 0.7468, 0.5], ["Ga", "2d", 0, 0.5, 0.5]], "relaxed_in": "r²SCAN", "starting_structure": "a calculated one from the Alexandria database"}, "values": {"filled_shells": {"Ti 3d": {"electrons_per_atom": 2.7, "centre_eV": -2.63, "lower_mark_eV": -4.9, "upper_mark_eV": -0.6}, "Rh 4d": {"electrons_per_atom": 8.3, "centre_eV": -2.83, "lower_mark_eV": -4.8, "upper_mark_eV": -0.9}, "Ga 4s": {"electrons_per_atom": 1.1, "centre_eV": -7.48, "lower_mark_eV": -8.6, "upper_mark_eV": -3.0}, "Ga 4p": {"electrons_per_atom": 2.4, "centre_eV": -3.54, "lower_mark_eV": -5.6, "upper_mark_eV": -0.8}}, "states_at_the_fermi_level_per_eV_per_atom": 0.56, "mean_states_per_eV_per_atom_in_ranges_from_the_fermi_level": {"−1.5 to 0 eV": 0.97, "−0.3 to 0 eV": 0.57, "0 to 0.3 eV": 0.45, "0 to 1.5 eV": 0.62}, "shares_at_the_fermi_level_percent": {"Rh 4d": 76, "Ti 3d": 12, "Ga 4p": 4, "the rest": 8}, "states_at_the_fermi_level_per_eV_per_atom_of_its_element": {"Ti 3d": 0.26, "Rh 4d": 0.68, "Ga 4s": 0.016, "Ga 4p": 0.18}}, "ground_state": {"method": "r²SCAN", "program": "our DFT code", "energy_above_hull_meV_per_atom": 0, "magnetic_order": "none"}, "notes_on_the_results": {"notes": ["Within 1.5 eV of the Fermi level the density of states, per eV and atom and averaged over about 0.1 eV, is highest (1.90) at the upper end of that range. Within 1.5 eV of the Fermi level it is lowest (0.13) at +0.70 eV."]}, "run_times": {"this_property": ["Our DFT code, r²SCAN single point with density of states (16 atoms, 252 k-points, 1,428-point k-mesh for the density of states): 44 s on 16 vCPUs (AMD EPYC)."]}}